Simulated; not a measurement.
{"formula": "Ba2GeSe2S2", "space_group": "P2_1/m", "property": "effective masses", "method": {"name": "r²SCAN+rVV10 without spin–orbit coupling or phonons, as the bare bands' conductivity masses, averaged over each edge's carriers at 300 K", "program": "The DFT code and BoltzTraP2 26.3.1", "known_error": "In our tests against HSE06 with spin–orbit coupling, r²SCAN's mean masses were 8% off for the electrons of 12 semiconductors and 13% off for the holes of nine, which were mostly too light."}, "notes": ["A carrier's mass is the harmonic mean over directions.", "The distance to the next band is the least at one k-point, among the states within 0.1 eV of the edge.", "Coordinates of k are in the reciprocal axes of the conventional cell.", "The remaining notes are on the crystal's structure and ground state.", "The gap in r²SCAN+rVV10 is typically 20 to 30% too narrow, by our tests."], "structure": {"cell": {"a": 6.668, "b": 7.05, "c": 9.115, "beta": 109.85}, "sites": [["Ba", "2e", 0.1761, 0.25, 0.4079], ["Ba", "2e", 0.2943, 0.25, 0.9603], ["Ge", "2e", 0.7007, 0.25, 0.7809], ["Se", "4f", 0.4759, 0.513, 0.7143], ["S", "2e", 0.8575, 0.25, 0.0404], ["S", "2e", 0.9224, 0.25, 0.6478]], "relaxed_in": "r²SCAN+rVV10", "starting_structure": "a calculated one from the Open Quantum Materials Database"}, "values": {"electron_mass_mₑ": 0.65, "electron_masses_by_direction_mₑ": {"along b": 0.4, "at 6° from [10−1]": 0.64, "at 13° from [101]": 1.8}, "electron_density_of_states_mass_mₑ": 0.81, "effective_density_of_conduction_states_at_300_K_per_cm3": 1.8e+19, "conduction_bottom_at": "zone-boundary point k = (0.5, 0, 0)", "distance_to_the_next_conduction_band_eV": 0.26, "hole_mass_mₑ": 0.54, "hole_masses_by_direction_mₑ": {"along b": 0.19, "along a": 6.1, "normal to the ab plane": 21}, "hole_density_of_states_mass_mₑ": 2.1, "effective_density_of_valence_states_at_300_K_per_cm3": 7.6e+19, "valence_top_at": "Γ", "distance_to_the_next_valence_band_eV": 0.11}, "ground_state": {"method": "r²SCAN+rVV10", "program": "dft", "energy_above_hull_meV_per_atom": 36, "magnetic_order": "none"}, "notes_on_the_results": {"notes": ["The remaining notes are on the crystal's structure and ground state.", "The crystal lies 36 meV per atom above another structure of this formula, one from OQMD in space group P2_1/m too but with its atoms arranged differently."]}, "run_times": {"this_property": ["r²SCAN+rVV10 single point with band energies, 6 runs (14 atoms, 24 k-points): from 8 s (bands at 48 k-points) to 27 s (bands at 320 k-points) on 16 vCPUs (AMD EPYC), summing to 1.8 min.", "BoltzTraP2, band interpolation and Boltzmann transport (14 atoms, 5 bands, 581 irreducible k-points): 27 s on 4 vCPUs (AMD EPYC).", "Together these used 31 vCPU-minutes."]}}